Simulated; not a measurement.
{"formula": "Ni9Ge2S2", "space_group": "I-4m2", "property": "optical response and colour of a metal", "method": {"name": "r²SCAN", "program": "dft", "known_error": "In our tests on 21 metals, its reflectance near 633 nm missed the measured one by 4 percentage points in the median, but by 19 to 28 in copper, TiN and AuAl₂, and in an earlier test by 38 in VN."}, "notes": ["The spectrum is that of independent particles, without local fields or spin–orbit coupling. The free electrons' damping isn't calculated, but taken as 0.1 eV. The transitions between bands are smeared by 0.1 eV, and their lifetimes, which would smooth peaks and dips, are left out.", "A reflectance is a flat surface's at normal incidence, and the colour is that of its mirror reflection in daylight. They and ε are means over polarisations. The film is free-standing and has that mean ε, and the sunlight is AM1.5G. The sphere is far smaller than the wavelength, and a value for a range is a mean over photon energy.", "The lowest plasmon is taken as the first energy at which ε₁ rises through zero with an ε₂ under 2, or under 5 if that zero is sharp. The strongest peak of energy loss can lie far higher. Over 8 eV ε₁ often grazes zero, so the plasmon can be many eV wide, and another zero could have counted. Its energy hasn't been tested against measurement."], "values": {"unscreened_plasma_energy_of_free_electrons_eV": 2.72, "least_unscreened_plasma_energy_over_polarisations_eV": 1.45, "polarisation_of_plasmon_and_onset": "across c", "lowest_plasmon_eV": 19.45, "interband_onset_eV": null, "reflectance_percent": {"450 nm": 54, "550 nm": 64, "633 nm": 68, "650 nm": 68}, "permittivity_at_633_nm": {"ε1": -13, "ε2": 23}, "interband_ε2": {"0.5 eV": 65, "0.75 eV": 52, "1 eV": 53, "1.25 eV": 49, "1.5 eV": 38, "2 eV": 21, "3 eV": 8.7, "5 eV": 5.8}, "plasmonic_quality_−ε1/ε2_at_633_nm": 0.56, "colour_CIELAB": {"L*": 84, "a*": 0, "b*": 9, "C*": 9}, "sunlight_absorbed_by_an_opaque_piece_percent": 36, "daylight_through_a_10_nm_film_percent": 26, "width_of_hyperbolic_range_eV": 0.0, "absorption_of_a_small_sphere_in_water_um2_per_um3": {"400 to 700 nm": 21, "700 to 1350 nm": 3.5}, "mean_interband_ε2_from_800_to_2500_nm": 50}, "structure": {"cell": {"a": 3.562, "c": 24.475}, "sites": [["Ni", "2a", 0, 0, 0], ["Ni", "4e", 0, 0, 0.1075], ["Ni", "4e", 0, 0, 0.2501], ["Ni", "4e", 0, 0, 0.3942], ["Ni", "4f", 0, 0.5, 0.1796], ["Ge", "4f", 0, 0.5, 0.6776], ["S", "4f", 0, 0.5, 0.0524]], "relaxed_in": "r²SCAN", "starting_structure": "a calculated one, made by putting other elements into a structure from the Materials Project or the Crystallography Open Database and relaxing it with the learned potential PET-OMat"}, "ground_state": {"method": "r²SCAN", "program": "dft", "energy_above_hull_meV_per_atom": 15, "magnetic_order": "none"}, "notes_on_the_results": {"notes": ["The free electrons' plasma energy is 2.72 eV (3.2 across c and 1.4 along c). The plasmon is given for light polarised across c, where the crystal conducts best. That polarisation's ε₁ first rises through zero at 0.67 eV, but with an ε₂ of 47 that is too damped to count as a plasmon. The lowest zero that is sharp, or has little loss, is the plasmon at 19.45 eV.", "Up to 8 eV, the mean ε₂ of the transitions between bands has a local peak of 7.4 at 6.5 eV. For light polarised across c, the ε₂ of the transitions between bands is already over 1 at 0.3 eV, the lowest energy that is looked at, so no onset is given. A clear window, in which it stays under 1 just above the plasmon, is looked for only where the plasmon lies under 5 eV.", "Between 0.5 and 5 eV, a small sphere of it in water absorbs with its most prominent peak at 3.90 eV, where its cross-section for each volume is 57 μm² per μm³ and ε is −0.71 + 5.4i for the polarisation that absorbs most. The sphere's plasmon needs ε₁ near −3.5 and a small ε₂.", "From 0.3 eV, the lowest energy that is looked at, to 0.66 eV, ε₁ is negative for one polarisation and positive for another, and that is the widest of several such stretches. But to count as hyperbolic it has to be larger in size than ε₂ in both, and no such range is 0.05 eV wide. Within that stretch it comes nearest at 0.32 eV, where ε is −55 + 117i across c and 37 + 74i along c."]}, "run_times": {"this_property": ["r²SCAN single point with independent-particle optics (13 atoms, 400 k-points, 100-point k-mesh for the optics, 201 bands, k·p interpolation between the k-points): 2.4 min on 4 vCPUs (AMD EPYC)."]}}